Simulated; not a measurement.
{"formula": "La2IrAgZn4", "space_group": "Amm2", "property": "electric field gradients and quadrupole couplings", "method": {"name": "r²SCAN", "program": "dft", "known_error": "These runs use's own PAW data, which differ from the ground state's."}, "notes": ["The gradients are for atoms at rest. Vzz is the tensor's principal value of largest size. A coupling is the size of eQVzz/h, for the isotope's tabulated quadrupole moment Q (Stone, IAEA, INDC(NDS)-0833, 2021). A site's number counts its element's sites in the structure's order.", "Spin–orbit coupling is left out, which can move the gradients at and beside Ir. In our tests it moved some heavy elements' by next to nothing, and Bi's in Bi₂Se₃ by over half."], "structure": {"cell": {"a": 7.159, "b": 4.466, "c": 10.029}, "sites": [["La", "2a", 0, 0, 0], ["La", "2b", 0.5, 0, 0.1506], ["Ir", "2a", 0, 0, 0.2771], ["Ag", "2b", 0.5, 0, 0.8593], ["Zn", "4c", 0.1844, 0, 0.7096], ["Zn", "4c", 0.3045, 0, 0.4321]], "relaxed_in": "r²SCAN", "starting_structure": "a calculated one from the Open Quantum Materials Database"}, "values": {"sites": {"La1": {"Vzz_1e21_V_per_m2": 8.47, "asymmetry": 0.25, "isotope": "139La", "quadrupole_coupling_size_MHz": 42.2, "highest_NQR_line_MHz": 8.98}, "La2": {"Vzz_1e21_V_per_m2": -5.32, "asymmetry": 0.39, "isotope": "139La", "quadrupole_coupling_size_MHz": 26.5, "highest_NQR_line_MHz": 5.6}, "Ir": {"Vzz_1e21_V_per_m2": 38.4, "asymmetry": 0.22, "Vzz_axis": "along c (towards a neighbouring La)", "isotope": "191Ir", "quadrupole_coupling_size_MHz": 757, "highest_NQR_line_MHz": 382}, "Ag": {"Vzz_1e21_V_per_m2": 12.5, "asymmetry": 0.13}, "Zn1": {"Vzz_1e21_V_per_m2": 5.09, "asymmetry": 0.21, "isotope": "67Zn", "quadrupole_coupling_size_MHz": 15.0, "highest_NQR_line_MHz": 4.47}, "Zn2": {"Vzz_1e21_V_per_m2": -3.33, "asymmetry": 0.67, "isotope": "67Zn", "quadrupole_coupling_size_MHz": 9.83, "highest_NQR_line_MHz": 2.75}}}, "ground_state": {"method": "r²SCAN", "program": "dft", "energy_above_hull_meV_per_atom": 44, "magnetic_order": "none"}, "notes_on_the_results": {"notes": ["By Löwdin's projections in the DFT code, Ir's d orbitals hold 8.38 electrons, and dxy + dx²−y² − (dxz + dyz)/2 − dz² is +0.04, with z along the axis of Vzz. These counts move charge from anions to cations, so they compare only between sites with like neighbours, and to about 0.03 electron. A positive imbalance makes Vzz more positive, but uneven p orbitals, which aren't counted, often outweigh it.", "The gradient at Ir is less sure than the known error says.", "At La1, La2, Ag, Zn1 and Zn2, a coarser mesh of k-points may change the gradient by up to a quarter, or by 0.04 × 10²¹ V/m² where it is small."]}, "run_times": {"this_property": ["r²SCAN single point with electric field gradients (8 atoms, 2,700 k-points): 4.4 min on 4 vCPUs (Intel Xeon).", "r²SCAN single point with electric field gradients on a coarser k-mesh as a check (8 atoms, 1,344 k-points): 83 s on 4 vCPUs (Intel Xeon).", "r²SCAN single point (8 atoms, 576 k-points): 69 s on 4 vCPUs (Intel Xeon).", "Together these used 28 vCPU-minutes."]}}